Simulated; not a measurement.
{"what": "Decomposition of AlI3 in the gas", "formula": "AlI3", "about": "The first step by which one uncharged molecule falls into two, in the gas, which competes with atomic layer deposition. Routes of several steps, chains of radicals, reactions between molecules and those on surfaces weren't searched, and any of them can be far faster. The molecule is a precursor, a co-reactant or a possible by-product of a cycle that deposits a conductor, and may never have been made. Formulas show which atoms are joined, and no multiple bonds.", "method": {"program": "The DFT code, in Gaussian basis sets, with all electrons and scalar relativity (X2C), but for the values that are marked as in plane waves.", "search": "The learned potential OrbMol-v2 searched each species' shapes, conformers and spins. It also ranked the breaking of every bond outside a ring, and the usual eliminations, in which an atom or group moves through a ring of up to six to another that then leaves. It sought the saddles of up to six with low products. DFT followed the loss of each ligand from a metal, and what the potential found likeliest of the rest. Retro-ene steps, those that break two bonds of a ring, and most within one alkyl group weren't searched.", "structures": "The lowest few forms of each low spin, and the saddles, were relaxed in PBE0-D3(BJ), which also gave the harmonic vibrations. That used x2c-TZVPPall on C and H, and the energies' basis on other atoms.", "energies": "Single points on those structures, each with a search for lower electronic states, in x2c-TZVPPall (quadruple zeta from K on) with added diffuse functions, and with no counterpoise correction. Open shells are unrestricted, and so is a singlet where that lowers it. Each species has the spin that is lowest in ωB97M-V, which is the main method, and a saddle has the molecule's. ωB97M(2) is a double hybrid, which can fail badly for a partly filled d shell.", "CCSD(T)": "On restricted Hartree–Fock orbitals, in x2c-TZVPPall, plus MP2's change on going to x2c-QZVPPall with added diffuse functions. Hf to Hg instead have cc-pwCVTZ-PP and cc-pwCVQZ-PP, with core potentials. The valence is correlated, with any shells just under it. It isn't extrapolated to a complete basis.", "plane_waves": "Four functionals that are used on metals' surfaces are shown for comparison, and enter no rate. They are PAW single points on the same structures and spins, with 10 Å or more between periodic images, and cutoffs centred on 510 or 570 eV. RPBE has no dispersion, and optB88-vdW is close kin to rev-vdW-DF2, so their agreement shows little.", "thermal_terms": "An ideal gas of rigid rotors with unscaled harmonic vibrations, in one conformer. The entropy of modes under about 100 cm⁻¹ is damped by Grimme's formula. All the methods share these terms, and the spin–orbit shift.", "charges_and_bond_orders": "Intrinsic charges come from the DFT code's own form of intrinsic atomic orbitals, and bond orders are Wiberg–Mayer indices in similar orbitals.", "rates": "A channel with a saddle has transition-state theory's rate, with no tunnelling. One without is a rough ceiling, as no path was calculated: the equilibrium constant, times the rate at which its products would rejoin at every collision of hard spheres 5 Å across. That ceiling and kT/h cap every channel. A barrier to rejoining, a change of spin or the need to line up can make the real rate lower by powers of ten. Each is then slowed to 100 Pa of N2 by Lindemann and Hinshelwood's formula, with strong collisions and harmonic states. They're forward rates alone, and an error of 10 kJ/mol changes one 8-fold at 300 °C. The shared entropies' error can be tenfold too, and isn't in the spread."}, "check_against_measurements": "On 36 measured main-group bond enthalpies (nearly all to H, halogens or alkyls, and none of them to Ga or In), ωB97M-V is off by a mean of 10 kJ/mol (3.1%), and passes the marks that were set beforehand. On 19 measured enthalpies of splitting dimers (halides of Li, Na, K, Al, Ga, In, Sn and Fe, and Al2Me6), ωB97M-V is off by a mean of 5 kJ/mol (3.1%), and passes the marks that were set beforehand. Its cases on iron's chlorides hadn't all given a value. Those had too few cases like this molecule's fastest channel to check it. Against 5 measured rates of silanes' and aluminium alkyls' eliminations at high pressure, the rates were off by a mean factor of 18.1 in ωB97M-V, 19.8 in PBE0-D3(BJ) and 86.0 in r²SCAN-D4. As free-energy barriers, in ωB97M-V, 8 differences between them of over 0.2 eV (0.68 on average) were 29% off, and 100% had the right sign. So ωB97M-V missed our pass mark (tenfold, with differences under 50% off and 85% right in sign). No transition metal's rate was checked, nor the slowing at low pressure.", "searched": {"starts_of_the_molecule": 20, "channels_ranked_by_the_learned_potential": 2, "saddles_sought": 0, "saddles_that_it_found": 0}, "channels": [{"reaction": "AlI3 → AlI2 + I", "how": "a ligand leaves the metal", "products_less_the_molecule": {"enthalpy_at_298_K_kJ_per_mol": {"ωB97M-V": 314.8, "PBE0-D3(BJ)": 313.1, "r²SCAN-D4": 309.1, "ωB97M(2)": 324.3, "CCSD(T)": 323.6}, "agreement": "They agree on its sign, and span 15 kJ/mol, or 5% of ωB97M-V's.", "the_same_in_plane_waves": {"rev-vdW-DF2": 299.4, "r²SCAN+rVV10": 310.4, "optB88-vdW": 298.0, "RPBE": 278.2}, "spin–orbit_shift_within_those_kJ_per_mol (self-consistent two-component PBE0's)": -32.1, "PBE0-D3(BJ)_entropy_at_298_K_and_1_bar_J_per_mol_K": 141}, "ceiling_on_the_forward_rate_at_300_°C": {"log10_per_s_in_100_Pa_of_N2": {"ωB97M-V": -15.3, "PBE0-D3(BJ)": -15.2, "r²SCAN-D4": -14.8, "ωB97M(2)": -16.1, "CCSD(T)": -16.1}, "in_ωB97M-V": {"at_high_pressure": {"log10_per_s": -11.6, "Arrhenius_energy_kJ_per_mol": 314, "log10_of_the_prefactor_per_s": 17.1}, "log10_of_the_share_of_10_Pa_of_this_reactant_that_this_step_alone_would_split_at_equilibrium": -8.6}}}], "oligomers": {"Al2I6 → 2 AlI3": {"enthalpy_at_298_K_kJ_per_mol": {"ωB97M-V": 105.2, "PBE0-D3(BJ)": 116.2, "r²SCAN-D4": 97.4, "ωB97M(2)": 101.2, "CCSD(T)": 102.3}, "agreement": "They agree on its sign, and span 19 kJ/mol, or 18% of ωB97M-V's.", "the_same_in_plane_waves": {"rev-vdW-DF2": 90.8, "r²SCAN+rVV10": 103.4, "optB88-vdW": 93.7, "RPBE": 53.1}, "spin–orbit_shift_within_those_kJ_per_mol (self-consistent two-component PBE0's)": -1.0, "PBE0-D3(BJ)_entropy_at_298_K_and_1_bar_J_per_mol_K": 180}, "log10_of_the_share_of_formula_units_that_are_single_in_10_Pa": {"100 °C": {"ωB97M-V": -0.8, "PBE0-D3(BJ)": -1.6, "r²SCAN-D4": -0.3, "ωB97M(2)": -0.6, "CCSD(T)": -0.7}, "200 °C": {"ωB97M-V": 0.0, "PBE0-D3(BJ)": -0.1, "r²SCAN-D4": 0.0, "ωB97M(2)": 0.0, "CCSD(T)": 0.0}, "300 °C": {"ωB97M-V": 0.0, "PBE0-D3(BJ)": 0.0, "r²SCAN-D4": 0.0, "ωB97M(2)": 0.0, "CCSD(T)": 0.0}, "400 °C": {"ωB97M-V": 0.0, "PBE0-D3(BJ)": 0.0, "r²SCAN-D4": 0.0, "ωB97M(2)": 0.0, "CCSD(T)": 0.0}}}, "these_channels_together": {"conditions": "10 Pa of the vapour in 100 Pa of N2. In ωB97M-V at 300 °C the fastest is AlI3 → AlI2 + I, which has only a ceiling. Each channel is weighted by the share of the formula units that are in its reactant.", "fastest_of_them_at_300_°C": "the same in every method", "log10_of_the_ceiling_on_the_forward_rate_per_s": {"100 °C": {"ωB97M-V": -30.8, "PBE0-D3(BJ)": -31.3, "r²SCAN-D4": -29.5, "ωB97M(2)": -31.8, "CCSD(T)": -31.8}, "200 °C": {"ωB97M-V": -21.0, "PBE0-D3(BJ)": -20.9, "r²SCAN-D4": -20.4, "ωB97M(2)": -22.0, "CCSD(T)": -21.9}, "300 °C": {"ωB97M-V": -15.3, "PBE0-D3(BJ)": -15.2, "r²SCAN-D4": -14.8, "ωB97M(2)": -16.1, "CCSD(T)": -16.1}, "400 °C": {"ωB97M-V": -11.3, "PBE0-D3(BJ)": -11.2, "r²SCAN-D4": -10.9, "ωB97M(2)": -12.0, "CCSD(T)": -12.0}}, "spread_across_methods_in_powers_of_ten": {"100 °C": 2.3, "200 °C": 1.6, "300 °C": 1.3, "400 °C": 1.1}, "°C_at_which_the_ceiling_on_the_forward_rate_reaches_0.01_per_s": {"ωB97M-V": "over 800", "PBE0-D3(BJ)": "over 800", "r²SCAN-D4": "over 800", "ωB97M(2)": "over 800", "CCSD(T)": "over 800"}, "°C_at_which_AlI3 → AlI2 + I_alone_would_split_1%_of_10_Pa_of_its_reactant_at_equilibrium": {"ωB97M-V": 780, "PBE0-D3(BJ)": 775, "r²SCAN-D4": 760, "ωB97M(2)": "over 800", "CCSD(T)": "over 800"}}, "species": [{"species": "AlI3", "spin_in_ωB97M-V": "singlet", "in_PBE0-D3(BJ)": {"ligands": [{"ligand": "I", "count": 3, "distances_Å": {"Al–I": [2.451]}, "summed_bond_order": 1.1, "intrinsic_charge_e": -0.16}], "centre's_charge_e": {"intrinsic": 0.47, "Bader": 2.15}, "dipole_moment_D": 0.0, "highest_filled_level_eV": -7.75, "orbital_gap_eV": 5.8, "zero_point_energy_kJ_per_mol": 7.8, "entropy_at_298_K_J_per_mol_K": 366, "atoms_Å": "Al 0.000 0.000 0.000; I 1.904 0.917 -1.241; I 0.173 -2.204 1.057; I -2.075 1.290 0.189"}}, {"species": "Al2I6", "spin_in_ωB97M-V": "singlet", "in_PBE0-D3(BJ)": {"ligands": [{"ligand": "I, bridging", "count": 2, "distances_Å": {"Al–I": [2.657, 2.658]}, "summed_bond_order": 1.28, "intrinsic_charge_e": 0.0}, {"ligand": "I", "count": 4, "distances_Å": {"Al–I": [2.466]}, "summed_bond_order": 1.04, "intrinsic_charge_e": -0.18}], "distances_from_the_first_centre_to_the_others_Å": [3.499], "first_centre's_charge_e": {"intrinsic": 0.36, "Bader": 2.17}, "atoms_Å": "Al 0.000 0.000 0.000; I 2.158 1.512 0.343; I -1.846 1.387 -0.867; I -0.377 -0.453 2.592; Al 2.148 0.361 2.738; I 2.350 2.093 4.482; I 3.641 -1.599 2.707; I 0.645 -2.104 -1.109"}}, {"species": "AlI2", "spin_in_ωB97M-V": "doublet", "in_PBE0-D3(BJ)": {"ligands": [{"ligand": "I", "count": 2, "distances_Å": {"Al–I": [2.493]}, "summed_bond_order": 1.17, "intrinsic_charge_e": -0.17}], "centre's_charge_e": {"intrinsic": 0.34, "Bader": 1.42}, "atoms_Å": "Al 0.000 0.000 0.000; I 1.438 1.149 1.682; I 0.292 -2.440 -0.414"}}, {"species": "I", "spin_in_ωB97M-V": "doublet"}], "relaxed_again_in_plane_waves": {"method": "From the same search, relaxed in rev-vdW-DF2 with the spin held, and with vibrations by finite differences. Its entropy is harmonic, at 1 bar, with softer modes raised to 50 cm⁻¹.", "species": [{"species": "AlI3", "in_rev-vdW-DF2": {"spin": "singlet", "entropy_at_298_K_J_per_mol_K": 376, "wavenumbers_cm⁻¹_(imaginary_as_negative)": "61 61 136 154 413 414"}}, {"species": "Al2I6", "in_rev-vdW-DF2": {"spin": "singlet", "entropy_at_298_K_J_per_mol_K": 587, "wavenumbers_cm⁻¹_(imaginary_as_negative)": "9 28 38 44 52 60 62 72 75 90 132 139 184 286 306 342 402 408"}}]}, "notes_on_the_results": {"doubts": ["The splitting of Al2I6 isn't counted as decomposition. In ωB97M-V, 14.1% of the formula units in 10 Pa are single AlI3 at 100 °C, and 100% at 400 °C. The total lacks their reactions with each other, and the oligomers' own channels."]}, "run_times": ["search over shapes, conformers and spins, with the learned potential OrbMol-v2, 3 runs (3 to 8 atoms): 9 to 45 s each on 4 vCPUs (AMD EPYC, Intel Xeon).", "rev-vdW-DF2 relaxations and vibrations in plane waves, in the DFT code (4 atoms): 296 s on 8 vCPUs (AMD EPYC).", "single points in four functionals in plane waves, in the DFT code, 4 runs (1 to 4 atoms): 67 to 297 s each on 8 vCPUs (AMD EPYC).", "rev-vdW-DF2 relaxations and vibrations in plane waves, in the DFT code (8 atoms): 783 s on 16 vCPUs (AMD EPYC).", "single points in four functionals in plane waves, in the DFT code, 2 runs (8 atoms): 64 s each on 16 vCPUs (AMD EPYC).", "PBE0-D3(BJ) relaxations and vibrations, in the DFT code, 3 runs (1 to 4 atoms): 8 to 340 s each on 4 vCPUs (AMD EPYC).", "single points in four functionals, with PBE0's charges and bond orders, in the DFT code, 3 runs (1 to 4 atoms): 8 to 90 s each on 4 vCPUs (AMD EPYC).", "survey of the ways to fall apart, with the learned potential OrbMol-v2 (4 atoms): 15 s on 4 vCPUs (AMD EPYC).", "PBE0 single points without and with spin–orbit coupling, in the DFT code, 3 runs (1 to 4 atoms): 5 to 26 s each on 4 vCPUs (AMD EPYC).", "CCSD(T) in a triple-zeta basis, and MP2 in a quadruple-zeta one, in the DFT code (4 atoms): 16 s on 16 vCPUs (AMD EPYC).", "PBE0-D3(BJ) relaxations and vibrations, in the DFT code (8 atoms): 698 s on 16 vCPUs (AMD EPYC).", "single points in four functionals, with PBE0's charges and bond orders, in the DFT code (8 atoms): 92 s on 16 vCPUs (AMD EPYC).", "PBE0 single points without and with spin–orbit coupling, in the DFT code (8 atoms): 22 s on 8 vCPUs (AMD EPYC).", "CCSD(T) in a triple-zeta basis, and MP2 in a quadruple-zeta one, in the DFT code (8 atoms): 24 s on one H200.", "CCSD(T) in a triple-zeta basis, and MP2 in a quadruple-zeta one, in the DFT code (3 atoms): 17 s on 8 vCPUs (AMD EPYC).", "CCSD(T) in a triple-zeta basis, and MP2 in a quadruple-zeta one, in the DFT code (1 atoms): 5 s on 4 vCPUs (AMD EPYC)."]}